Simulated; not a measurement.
{"formula": "Li2In2GeSe6", "space_group": "Cc", "property": "relaxed structure and ground state", "method": {"name": "PBE", "program": "VASP 6.6.1", "in_general": "The crystal is relaxed with density functional theory in VASP, a plane-wave PAW code, using PBE, a GGA functional, with spin. DFT starts from a learned potential's guess (PET-MAD or PET-OMat) where that lies near the starting structure, and from the starting structure too where the guess goes far. A few collinear magnetic orders are tried wherever a moment survives, and the relaxation keeps the starting symmetry unless such an order lowers it. All this is at 0 K, for perfectly ordered crystals, without zero-point energy, spin–orbit coupling, a Hubbard U or long-range dispersion forces. VASP gives the energies, forces and stresses, and our own optimiser moves the atoms and the cell, with the stress corrected for the finite cutoff."}, "structure": {"cell": {"a": 12.971, "b": 7.616, "c": 12.906, "beta": 109.87}, "sites": [["Li", "4a", 0, 0.1039, 0], ["Li", "4a", 0.2078, 0.2914, 0.6644], ["In", "4a", 0.0191, 0.4089, 0.3108], ["In", "4a", 0.3447, 0.0701, 0.0065], ["Ge", "4a", 0.2724, 0.2313, 0.2495], ["Se", "4a", 0.015, 0.2538, 0.4924], ["Se", "4a", 0.1965, 0.2585, 0.0558], ["Se", "4a", 0.2015, 0.9758, 0.3041], ["Se", "4a", 0.224, 0.4853, 0.3296], ["Se", "4a", 0.3943, 0.2255, 0.6205], ["Se", "4a", 0.4659, 0.2476, 0.3056]], "relaxed_in": "PBE", "starting_structure": "a measured one from the Crystallography Open Database", "before_relaxation": {"space_group": "Cc", "cell": {"a": 12.723, "b": 7.453, "c": 12.67, "beta": 109.83}, "sites": [["Li", "4a", 0, 0.099, 0], ["Li", "4a", 0.2073, 0.306, 0.6514], ["In", "4a", 0.0189, 0.4084, 0.3067], ["In", "4a", 0.3421, 0.0711, 0.0029], ["Ge", "4a", 0.2721, 0.2323, 0.2472], ["Se", "4a", 0.0131, 0.2558, 0.4877], ["Se", "4a", 0.1963, 0.264, 0.0536], ["Se", "4a", 0.1995, 0.9772, 0.3009], ["Se", "4a", 0.2247, 0.4853, 0.3295], ["Se", "4a", 0.3947, 0.2253, 0.6164], ["Se", "4a", 0.4654, 0.248, 0.299]]}}, "values": {"volume_Å3_per_atom": 27.25, "density_g_per_cm3": 4.38, "formation_energy_eV_per_atom": -0.695, "band_gap_eV": 1.17, "least_direct_gap_eV": 1.17, "magnetic_order": "none"}, "measured": ["Measured at an unlisted temperature: a = 12.723 Å, b = 7.453 Å, c = 12.670 Å and β = 109.83° (Yin et al., Inorganic Chemistry, 2012; COD 4329226). The relaxed volume is 6.1% larger. In the measured cell, the relaxed fractional coordinates put every atom within 0.16 Å of its measured place."], "notes_on_the_results": {"notes": ["Relaxed Li₂In₂GeSe₆: space group Cc, 22 atoms in the primitive cell, 27.25 Å³ per atom, 4.38 g/cm³", "Neighbours: Li1 and Li2 have 4 Se at 2.65 to 2.74 Å [LiSe₄, with angles of 84 to 123°]. In1 and In2 have 4 Se at 2.64 to 2.67 Å [InSe₄, with angles of 89 to 117°]. Ge has 4 Se (2 at 2.36, 1 at 2.37 and 1 at 2.38 Å) [GeSe₄ tetrahedron, angles 104 to 116°]. Se1 and Se5 have 2 In at 2.64 to 2.65 Å and 2 Li at 2.71 to 2.74 Å. Se2, Se3, Se4 and Se6 have 1 Ge at 2.36 to 2.38 Å, 1 In at 2.64 to 2.67 Å and 1 Li at 2.65 to 2.74 Å. The shortest In–Ge distance is 3.77 Å, Li–Ge 3.78 Å and In–In 3.93 Å.", "DFT ends in this structure both from the starting structure and from a learned potential's guess.", "Formation energy: −0.695 eV per atom, from bcc Li (space group Im-3m), tetragonal In (space group I4/mmm), Ge (space group Fd-3m) and trigonal Se (space group P3_121).", "Magnetism: no moments survive from a start with parallel spins.", "Band gap (PBE): 1.17 eV, direct, at Γ."]}, "run_times": {"this_calculation": ["The learned potential PET-MAD, first guess at the structure, which DFT may not use (22 atoms): 12 s on 4 vCPUs (AMD EPYC).", "VASP, PBE single point, 3 runs (22 atoms): from 79 s to 2.4 min (both of those: 15 k-points, spin-polarised, light settings) on 32 vCPUs, summing to 5.7 min.", "The learned potential PET-OMat, finite-difference Hessian to precondition DFT's relaxation, 2 runs (22 atoms): 14 to 16 s each on 4 vCPUs (AMD EPYC).", "VASP, PBE relaxation, 2 runs (22 atoms, 4 steps): 2.0 min (9 k-points) and 3.0 min (15 k-points) on 32 vCPUs.", "VASP, PBE single point with band energies (22 atoms, 18 k-points, bands at 55 k-points): 6.6 min on 32 vCPUs (AMD EPYC).", "Together these used 9.3 vCPU-hours."]}}